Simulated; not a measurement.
{"formula": "Sc4RuAu3", "space_group": "P4/mmm", "property": "electric field gradients and quadrupole couplings", "method": {"name": "r²SCAN", "program": "dft", "known_error": "These runs use's own PAW data, which differ from the ground state's."}, "notes": ["The gradients are for atoms at rest. Vzz is the tensor's principal value of largest size. A coupling is the size of eQVzz/h, for the isotope's tabulated quadrupole moment Q (Stone, IAEA, INDC(NDS)-0833, 2021). A site's number counts its element's sites in the structure's order.", "Spin–orbit coupling is left out, which can move the gradients at and beside Au. In our tests it moved some heavy elements' by next to nothing, and Bi's in Bi₂Se₃ by over half."], "caution": "Some of these results are doubtful; see the notes after them.", "values": {"sites": {"Sc1": {"Vzz_1e21_V_per_m2": 0.44, "asymmetry": 0.0, "isotope": "45Sc", "quadrupole_coupling_size_MHz": 2.35, "highest_NQR_line_MHz": 0.503}, "Sc2": {"Vzz_1e21_V_per_m2": 0.0}, "Ru": {"Vzz_1e21_V_per_m2": 5.39, "asymmetry": 0.0, "isotope": "101Ru", "quadrupole_coupling_size_MHz": 59.9, "highest_NQR_line_MHz": 18.0}, "Au1": {"Vzz_1e21_V_per_m2": 2.58, "asymmetry": 0.0, "Vzz_axis": "along c", "isotope": "197Au", "quadrupole_coupling_size_MHz": 34.1, "highest_NQR_line_MHz": 17.0}, "Au2": {"Vzz_1e21_V_per_m2": -8.52, "asymmetry": 0.0, "Vzz_axis": "along c", "isotope": "197Au", "quadrupole_coupling_size_MHz": 113, "highest_NQR_line_MHz": 56.3}}}, "structure": {"cell": {"a": 3.316, "c": 13.493}, "sites": [["Sc", "2g", 0, 0, 0.1124], ["Sc", "2g", 0, 0, 0.3707], ["Ru", "1c", 0.5, 0.5, 0], ["Au", "1d", 0.5, 0.5, 0.5], ["Au", "2h", 0.5, 0.5, 0.2432]], "relaxed_in": "r²SCAN", "starting_structure": "a calculated one from the Alexandria database"}, "ground_state": {"method": "r²SCAN", "program": "dft", "energy_above_hull_meV_per_atom": 8, "magnetic_order": "none"}, "notes_on_the_results": {"notes": ["By Löwdin's projections in the DFT code, Au1's d orbitals hold 9.61 electrons, and dxy + dx²−y² − (dxz + dyz)/2 − dz² is 0.00, with z along the axis of Vzz; Au2's d orbitals hold 9.60 electrons, and dxy + dx²−y² − (dxz + dyz)/2 − dz² is +0.02, with z along the axis of Vzz. These counts move charge from anions to cations, so they compare only between sites with like neighbours, and to about 0.03 electron. A positive imbalance makes Vzz more positive, but uneven p orbitals, which aren't counted, often outweigh it.", "At Sc2, Vzz is under 0.005 in size, and is counted as zero.", "The gradient at Au1 and Au2 is less sure than the known error says. Those of linear gold(I) were 11 to 38% too small, and those of square-planar gold(III) up to 1.9 mm/s off, most of all where the measured one is near zero.", "At Sc1 and Ru, a coarser mesh of k-points may change the gradient by up to a quarter, or by 0.04 × 10²¹ V/m² where it is small."]}, "run_times": {"this_property": ["r²SCAN single point with electric field gradients (8 atoms, 2,592 k-points): 91 s on 4 vCPUs (Intel Xeon).", "r²SCAN single point with electric field gradients on a coarser k-mesh as a check (8 atoms, 1,350 k-points): 89 s on 4 vCPUs (Intel Xeon).", "r²SCAN single point (8 atoms, 576 k-points): 25 s on 4 vCPUs (AMD EPYC).", "Together these used 14 vCPU-minutes."]}}